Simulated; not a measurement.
{"formula": "CuSiO3", "space_group": "R-3", "property": "a calculation that gave no result", "of": {"calculation": "the electrons' response", "settings": {"functional": "hse06"}}, "method": {"name": "the electrons' response in HSE06, for the crystal as relaxed in r²SCAN", "program": "dft"}, "notes": ["The remaining notes are on the crystal's structure and ground state.", "r²SCAN can choose the wrong magnetic order, or give one to a crystal that really has none."], "caution": "The crystal's structure or ground state is in some doubt; see the notes after the results.", "structure": {"cell": {"a": 14.459, "c": 7.736}, "sites": [["Cu", "18f", 0.0101, 0.4089, 0.4448], ["Si", "18f", 0.0423, 0.825, 0.5373], ["O", "18f", 0.0166, 0.7173, 0.4304], ["O", "18f", 0.0574, 0.5544, 0.3751], ["O", "18f", 0.0707, 0.1817, 0.4154]], "relaxed_in": "r²SCAN", "starting_structure": "a measured one from the Crystallography Open Database"}, "ground_state": {"method": "r²SCAN", "program": "dft", "energy_above_hull_meV_per_atom": 50, "magnetic_order": "antiferromagnetic"}, "notes_on_the_results": {"notes": ["It was stopped before it finished.", "The remaining notes are on the crystal's structure and ground state.", "Without a U, the gap in r²SCAN of a compound with moments on an open d shell can be several times too narrow."]}, "run_times": {"this_calculation": ["HSE06 single point (60 atoms, 2×2×2 k-mesh, spin-polarised): 42 min on 16 vCPUs (AMD EPYC).", "HSE06 DFPT permittivity and Born charges with their ground state, unfinished (60 atoms, 2×2×2 k-mesh, spin-polarised): 7.4 h on 32 vCPUs (Intel Xeon).", "Together these used 248 vCPU-hours."]}}